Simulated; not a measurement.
{"formula": "PdSe2", "space_group": "C2/m", "property": "orbital make-up of the electronic states", "method": {"name": "r²SCAN, with Löwdin's projections of the states", "program": "our DFT code", "known_error": "In our tests on 61 crystals, our DFT code and VASP agreed within 0.05 eV on a centre and 1 point on a share nine times in ten, but another choice of orbitals often changes a share by 10 to 60% of itself, and typically moves a centre by 0.1 eV, or by 0.3 for an early metal's d and 0.7 for a metal's p."}, "notes": ["Our DFT code projects the states on free atoms' orbitals, made orthogonal by Löwdin's method, and our own script averages over energy, so counts and shares are approximate.", "A shell's centre is the mean energy of the middle 80% of its filled states, over all its element's atoms, and its marks are the means around their 10% and 90% points. Its count includes its share of the bonds, so a formally empty shell has one too.", "Energies are from the Fermi level, and states are counted down to −12 eV, or −17 for Se 4p. A shell may have gaps between its marks, so its centre is a mean and needn't be a level. Weight in a distant band can pull a mark far out, and the centre too.", "Densities of states are of both spins, and are converged to about 5%, except beside narrow peaks and in dips. Those at the Fermi level are averaged over about 0.1 eV, so beside a steep edge they take in its tail.", "The rest of the states lies in shells that aren't named, such as most elements' outer s, or in no orbital, as between the atoms. Most metals' empty p shells aren't projected on, so their neighbours' counts and shares take in part of that weight.", "These states are calculated without spin–orbit coupling, which would split Se 4p."], "caution": "The crystal's structure or ground state is in some doubt; see the notes after the results.", "structure": {"cell": {"a": 19.896, "b": 3.784, "c": 4.93, "beta": 90.29}, "sites": [["Pd", "2a", 0, 0, 0], ["Pd", "4i", 0.3365, 0, 0.4675], ["Se", "4i", 0.1261, 0, 0.8349], ["Se", "4i", 0.2102, 0, 0.2493], ["Se", "4i", 0.4625, 0, 0.6876]], "relaxed_in": "r²SCAN", "starting_structure": "a calculated one from the Open Quantum Materials Database"}, "values": {"filled_shells": {"Pd 4d": {"electrons_per_atom": 8.9, "centre_eV": -3.53, "lower_mark_eV": -5.5, "upper_mark_eV": -1.7}, "Se 4p": {"electrons_per_atom": 4.2, "centre_eV": -4.06, "lower_mark_eV": -6.4, "upper_mark_eV": -1.2}}, "states_at_the_fermi_level_per_eV_per_atom": 0.47, "mean_states_per_eV_per_atom_in_ranges_from_the_fermi_level": {"−1.5 to 0 eV": 0.45, "−0.3 to 0 eV": 0.38, "0 to 0.3 eV": 0.46, "0 to 1.5 eV": 0.58}, "shares_at_the_fermi_level_percent": {"Se 4p": 60, "Pd 4d": 32, "the rest": 8}, "states_at_the_fermi_level_per_eV_per_atom_of_its_element": {"Pd 4d": 0.46, "Se 4p": 0.42}}, "ground_state": {"method": "r²SCAN", "program": "our DFT code", "energy_above_hull_meV_per_atom": 44, "magnetic_order": "none"}, "notes_on_the_results": {"notes": ["Within 1.5 eV of the Fermi level the density of states, per eV and atom and averaged over about 0.1 eV, is highest (0.70) at +1.20 eV. Within 1.5 eV of the Fermi level it is lowest (0.28) at −0.85 eV.", "The remaining notes are on the crystal's structure and ground state.", "The crystal lies 44 meV per atom above another structure of this formula, a measured one (COD 1539273) in space group Pbca."]}, "run_times": {"this_property": ["Our DFT code, r²SCAN single point with density of states (9 atoms, 700 k-points, 4,212-point k-mesh for the density of states): 42 s on 16 vCPUs (AMD EPYC)."]}}